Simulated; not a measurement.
{"formula": "Cu2CdGeTe2Se2", "space_group": "Fmm2", "property": "point defect", "of": {"defect": "Cu vacancy"}, "method": {"name": "HSE06 supercell at one k-point, with the atoms held where r²SCAN+rVV10 left them after a search in PBEsol, and corrected for its size", "program": "VASP 6.6.1, with our DFT code for the band gap and the permittivities, and pydefect 0.10.1 for the correction", "known_error": "This sort of defect wasn't checked systematically, but donors' levels deeper than 0.1 eV were 0.3 eV from measured ones on average, and anion vacancies' 0.5 eV; those tests had no host whose gap r²SCAN closes."}, "notes": ["A shallow level's depth isn't the hybrid's own, since the model takes its mass and permittivity from the study in r²SCAN.", "The remaining notes are on the crystal's structure and ground state.", "r²SCAN+rVV10 puts Cu's and Ag's filled d levels too high, so such a compound's gap is typically 0.6 to 1.1 eV too narrow, and can close."], "caution": "Some of these results are doubtful; see the notes after them.", "structure": {"cell": {"a": 8.407, "b": 8.452, "c": 11.439}, "sites": [["Cu", "8b", 0.25, 0.25, 0], ["Cd", "4a", 0, 0, 0.2255], ["Ge", "4a", 0, 0, 0.732], ["Te", "8c", 0, 0.2381, 0.8752], ["Se", "8d", 0.2285, 0, 0.6016]], "relaxed_in": "r²SCAN+rVV10", "starting_structure": "a calculated one from the Open Quantum Materials Database"}, "values": {"host_band_gap_eV": 0.61, "stable_charges": [0, -1], "transition_levels": [{"charges": "0/-1", "above_valence_band_eV": 0.03, "below_conduction_band_eV": 0.58, "kind": "shallow acceptor"}]}, "ground_state": {"method": "r²SCAN+rVV10", "program": "our DFT code", "energy_above_hull_meV_per_atom": 30, "magnetic_order": "none"}, "notes_on_the_results": {"notes": ["Charges from +1 to −1 were calculated, in a supercell of 48 atoms whose images lie 11.0 Å apart. There, at one mean-value k-point, away from Γ, VASP relaxed six defect structures with PBEsol, and then, with r²SCAN+rVV10, the best at each charge that the defect held. A relaxation stops, often at its first step in the second functional, once it is predicted to gain under 4 meV more in the first or 8 meV in the second, and that gain is counted. One that runs out of steps may have up to 50 meV left. The size correction (after Kumagai and Oba) uses a static permittivity of 12.8 to 13.6 by axis, from our DFT code's perturbation theory with r²SCAN. That functional gives this crystal a direct gap of only 0.06 eV, so the permittivity is a rough one, from a coarse k-mesh that avoids the points of high symmetry.", "VASP then ran HSE06 on two of the defect's structures and on the perfect cell, with the atoms held. Those are the states that were stable in r²SCAN or might become so, and the hybrid hasn't tested any other charge. The valence-band top is the perfect cell's highest level, moved by r²SCAN's step from its k-point to the true top, and the gap of 0.6 eV is HSE06's by our DFT code. Spin–orbit coupling is left out, and may narrow that gap by up to a few tenths of an eV.", "As the Fermi level rises through the gap, the defect's charge goes from 0 to −1. (0/−1) is shallow: no deeper state of its hole was found, and a hydrogen-like model with a calculated band mass of 0.39 free-electron masses binds it by roughly 0.03 eV. No positive state was found to be stable in the gap.", "Counting from the valence-band top, the study from r²SCAN+rVV10's energies, in the same gap, has (0/−1) shallow, about 0.03 eV from the valence-band top by a hydrogen-like model.", "At a charge of −1, its 2 nearest Se (at first 2.42 Å away) move about 0.05 Å inwards, and its 2 nearest Te (at first 2.54 Å away) move about 0.25 Å inwards.", "In HSE06 some of the charge is in a band at a charge of 0, so that state is left out.", "These further numbers aren't settled. A state at a charge of 0 isn't counted, since some of the charge is in a band. If it is counted, then by HSE06's own states, at 0 and −1, (0/−1) lies 0.02 eV inside the valence band. The energy of so spread a hole depends on the cell. At its one k-point, the perfect crystal's highest filled level lies 0.23 eV below the valence-band top, and the hole gains up to 0.11 eV by exchange with itself.", "With so narrow a gap in r²SCAN the bands are far from parabolic, so the band mass is rough, and so is a shallow level's depth.", "In r²SCAN+rVV10 the crystal's bands meet or nearly do, so its step to the valence-band top is rough."]}, "run_times": {"this_property": ["Our DFT code, r²SCAN single point, 2 runs (8 atoms): 12 s (4×4×4 k-mesh) and 37 s (432 k-points) on 4 vCPUs (AMD EPYC).", "Our DFT code, r²SCAN single point with band energies (8 atoms, 245 k-points, bands at 183 k-points): 16 s on 16 vCPUs (AMD EPYC).", "Our DFT code, r²SCAN single point with band energies, 3 runs (8 atoms): from 17 s (5×5×5 k-mesh, bands at 4 k-points) to 25 s (245 k-points, bands at 4 k-points) on 4 vCPUs (AMD EPYC), summing to 64 s.", "Our DFT code, HSE06 single point with band energies, 2 runs (8 atoms, 75 k-points): 90 s (bands at 4 k-points) and 1.7 min (bands at 3 k-points) on 16 vCPUs (AMD EPYC).", "Our DFT code, HSE06 single point (8 atoms, 75 k-points): 66 s on 16 vCPUs (AMD EPYC).", "Our DFT code, r²SCAN DFPT permittivity and Born charges with their ground state (8 atoms, 45 k-points): 14 min on 4 vCPUs (AMD EPYC).", "Our DFT code, r²SCAN DFPT Γ-point phonons with their ground state (8 atoms, 45 k-points): 14 min on 16 vCPUs (AMD EPYC).", "pydefect, finite-size charge corrections, 6 runs: 2 to 3 s each on 4 vCPUs, summing to 14 s.", "Its runs, timed or not, include those on the perfect crystal, and the semilocal search for the defect's structures."]}}